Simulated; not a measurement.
{"formula": "Be2(BO3)(OH)·H2O", "space_group": "P1", "property": "Seebeck coefficient against doping and temperature", "of": {"carriers": "electrons"}, "method": {"name": "Boltzmann equation at a constant relaxation time, on r²SCAN's bands with spin–orbit coupling and without rVV10", "program": "The DFT code and BoltzTraP2 26.3.1", "known_error": "In our only tests with gaps over 1 eV in r²SCAN, on three oxides and TiCoSb, whose gaps reach 2.2 eV, it fell short of all 14 measured coefficients, typically by a third."}, "notes": ["BoltzTraP2 interpolated the bands from 385 k-points that symmetry leaves distinct, and misses further points near the edges by about 1 meV.", "Each mass is that of one parabolic band with as many electrons and the same conductivity or Seebeck coefficient.", "The values without an axis are for grains of all orientations side by side. In so low a symmetry the axes are the conductivity's principal ones, which are found anew at each doping and temperature.", "While one sign of carrier conducts, the coefficient depends on how the relaxation time changes with energy, and not on its length. The second set of values has scattering in proportion to the density of states, which in doped crystals missed measurements by more, nearly always falling short, and sometimes had the wrong sign.", "The highest power factor is sought among the dopings of 10¹⁷ to 10²¹ per cm³ that give the coefficient the carriers' own sign, and leave the Fermi level within 0.5 eV of the gap.", "Doping only moves the Fermi level in the static crystal's bands, which is crude at 10²¹ per cm³. Phonon drag and polarons are left out, and whether the crystal can be so doped or so heated isn't calculated.", "The remaining notes are on the crystal's structure and ground state.", "The gap in r²SCAN+rVV10 is typically 20 to 30% too narrow, by our tests."], "caution": "Some of these results are doubtful; see the notes after them.", "structure": {"cell": {"a": 4.413, "b": 4.427, "c": 5.241, "alpha": 91.36, "beta": 91.08, "gamma": 119.84}, "sites": [["Be", "1a", 0, 0, 0], ["Be", "1a", 0.3391, 0.678, 0.2064], ["H", "1a", 0.1253, 0.8639, 0.6099], ["H", "1a", 0.2359, 0.4684, 0.583], ["H", "1a", 0.7478, 0.8681, 0.6072], ["B", "1a", 0.6704, 0.3404, 0.0981], ["O", "1a", 0.3456, 0.6987, 0.5123], ["O", "1a", 0.3617, 0.0321, 0.1011], ["O", "1a", 0.6708, 0.6499, 0.101], ["O", "1a", 0.9797, 0.3398, 0.0917], ["O", "1a", 0.9941, 0.9798, 0.6845]], "relaxed_in": "r²SCAN+rVV10", "starting_structure": "a calculated one from the Open Quantum Materials Database"}, "values": {"net_doping_per_cm3": [1e+18, 1e+19, 1e+20, 1e+21], "seebeck_coefficient_microvolt_per_K": {"300 K": [-415, -223, -74, null], "600 K": [-505, -309, -132, null], "900 K": [-558, -361, -175, null]}, "seebeck_coefficient_with_scattering_by_density_of_states_microvolt_per_K": {"300 K": [-366, -180, -50, null], "600 K": [-457, -263, -96, null], "900 K": [-510, -313, -133, null]}, "seebeck_coefficient_by_axis_microvolt_per_K": {"best conducting": {"300 K": [-415, -223, -74, null], "600 K": [-505, -309, -132, null], "900 K": [-558, -361, -175, null]}, "second": {"300 K": [-415, -223, -74, null], "600 K": [-505, -309, -132, null], "900 K": [-558, -361, -176, null]}, "third": {"300 K": [-415, -223, -74, null], "600 K": [-505, -309, -132, null], "900 K": [-558, -361, -175, null]}}, "conductivity_over_relaxation_time_1e18_per_ohm_m_s": {"300 K": [0.051, 0.51, 5.0, null], "600 K": [0.05, 0.5, 4.9, null], "900 K": [0.049, 0.49, 4.8, null]}, "conductivity_over_relaxation_time_by_axis_1e18_per_ohm_m_s": {"best conducting": {"300 K": [0.056, 0.55, 5.4, null], "600 K": [0.054, 0.54, 5.3, null], "900 K": [0.053, 0.53, 5.2, null]}, "second": {"300 K": [0.05, 0.5, 4.9, null], "600 K": [0.049, 0.49, 4.8, null], "900 K": [0.048, 0.48, 4.7, null]}, "third": {"300 K": [0.048, 0.48, 4.7, null], "600 K": [0.047, 0.47, 4.6, null], "900 K": [0.046, 0.46, 4.5, null]}}, "fermi_level_above_the_conduction_band_bottom_eV": {"300 K": [-0.06, 0.01, 0.14, null], "600 K": [-0.17, -0.05, 0.12, null], "900 K": [-0.31, -0.13, 0.1, null]}, "conductivity_mass_in_electron_masses": {"300 K": [0.55, 0.55, 0.57, null], "600 K": [0.56, 0.56, 0.57, null], "900 K": [0.57, 0.57, 0.58, null]}, "seebeck_mass_in_electron_masses": {"300 K": [0.54, 0.54, 0.55, null], "600 K": [0.55, 0.55, 0.55, null], "900 K": [0.55, 0.55, 0.55, null]}, "highest_power_factor_over_relaxation_time_1e10_W_per_m_K2_s": {"300 K": 3.1, "600 K": 8.6, "900 K": 15}, "doping_at_that_power_factor_per_cm3": {"300 K": 4e+19, "600 K": 1e+20, "900 K": 2e+20}, "seebeck_coefficient_at_that_power_factor_microvolt_per_K": {"300 K": -131, "600 K": -132, "900 K": -135}, "gap_of_these_bands_eV": 6.22}, "ground_state": {"method": "r²SCAN+rVV10", "program": "dft", "energy_above_hull_meV_per_atom": 0, "magnetic_order": "none"}, "notes_on_the_results": {"notes": ["The bands have a gap of 6.22 eV, against a gap of 6.22 eV without spin–orbit coupling. Without spin–orbit coupling the ground state has a narrower gap, of 6.07 eV, but these bands' own was kept.", "Within 0.3 eV of their bottom, the conduction bands have minima at Γ (one valley).", "A null Seebeck coefficient at one doping is where the Fermi level would lie over 0.5 eV beyond the gap, which wasn't calculated."]}, "run_times": {"this_property": ["r²SCAN single point (11 atoms, 120 k-points): 7 s on 4 vCPUs (AMD EPYC).", "r²SCAN single point (11 atoms, 504 k-points): 9 s on 16 vCPUs (AMD EPYC).", "r²SCAN single point with band energies (11 atoms, 120 k-points, bands at 325 k-points): 8 s on 16 vCPUs (AMD EPYC).", "r²SCAN single point with band energies (11 atoms, 120 k-points, bands at 14 k-points): 8 s on 4 vCPUs (AMD EPYC).", "r²SCAN+SOC single point with band energies, 3 runs (11 atoms, 120 k-points): from 9 s (bands at 20 k-points) to 19 s (bands at 253 k-points) on 16 vCPUs (AMD EPYC), summing to 41 s.", "BoltzTraP2, band interpolation and Boltzmann transport (11 atoms, 10 bands, 385 irreducible k-points): 21 s on 4 vCPUs (AMD EPYC).", "BoltzTraP2, band interpolation and search for valleys (11 atoms, 10 bands, 385 irreducible k-points): 13 s on 4 vCPUs (Intel Xeon).", "Together these used 19 vCPU-minutes."]}}